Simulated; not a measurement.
{"property": "core-level binding energies and their shifts (XPS)", "surface": "α-cristobalite SiO₂(101) with 4.9 single silanols per nm²", "species": "Zr(OEt)4 (tetraethoxozirconium), adsorbed whole. Its Zr is bonded to 1 H and 2 O of the surface. It accepts 3 hydrogen bonds.", "structure_from": "r²SCAN+rVV10 in our DFT code relaxed it, after a search with a learned potential. It's the lowest structure found in which the adsorbate stays whole, and its reactions, which may lead lower, weren't searched for. In that functional it lies at -1.77 eV from the clean slab and the free adsorbate.", "series": ["Core levels after adsorption of compounds of Zr on α-cristobalite SiO₂(101) with 4.9 single silanols per nm², changing the ligands", "Core levels after adsorption of the compounds M(OEt)4 on α-cristobalite SiO₂(101) with 4.9 single silanols per nm², changing the central atom M", "Core levels after adsorption of Zr(OEt)4 on the metals, nitrides and oxides that meet in selective deposition, changing the surface"], "slab": "The slab was cut from the bulk crystal, with two sheets of tetrahedra. Its lowest layers are held at the bulk's places, and their cut bonds are capped with H. Its top was annealed with the learned potential PET-MAD-S 1.6, and r²SCAN+rVV10 then chose among several forms. Here its cell has 68 O, 32 Si, 36 H, Zr and 8 C in all, on 1.63 nm², which makes 0.61 of the added species per nm².", "definition": "A binding energy is the energy that takes one electron out of that atom's core shell, with the other electrons relaxed and the nuclei held, as in the main line of an X-ray photoelectron spectrum (XPS). It counts from the clean face's vacuum level, with the substrate's own lines held where they are on the clean face, as spectra are aligned in practice. A measured spectrum counts from the sample's Fermi level, and so lies several eV lower, so it's the distances between the lines here, the substrate's included, that compare with one. A shift is this line less the other, so that a positive one is a higher binding energy. Its initial-state part is the change in the depth of the shell's Kohn–Sham level without a hole, and its final-state part is the rest, which is negative where the hole is better screened. Satellites, multiplets and vibrations are left out.", "method": "Plane-wave PAW DFT in VASP 6.6.1, in r²SCAN, HSE06 and PBEsol, all on that one structure, with a cutoff of 450 eV, real-space projectors, Gaussian smearing of 0.05 eV, the Γ point, and the Coulomb kernel cut off across the vacuum. The PAW files are O, Si_GW, H, Zr_sv and C. Each energy is the difference of two self-consistent total energies, with and without the hole (ΔSCF). The hole is spherical and has no spin, and the rest of the core is frozen. The runs have no spin. The electron leaves the slab. Our own classical correction turns the thin slab, with a hole in every cell, into a thick solid with one hole. It treats the hole as a charge in a layered dielectric (after Komsa and Pasquarello, Phys. Rev. Lett. 110, 095505, 2013), whose permittivity is the slab's own answer to a field in r²SCAN. With a hole the bands' fillings are held, with few or no empty bands, so VASP's warnings of too few bands and of their order are expected. The energy is minimised until a step gains under 3 meV, or for at most 16 steps (twice, if those still gain over 30), in PBEsol from the ground state's orbitals, and then in each other functional from the last one's. That aims at the state which grows out of the ground state, though where the hole pulls an empty level down, electrons can drift into it. Charges are Bader's, from critic2, and count the hole's own. They're only a rough guide to a shift, since a hole makes its atom's basin swell, and the border between two atoms of one element moves easily. So a species' gain of Bader electrons overstates what the hole draws from the slab, most of all where its atom is bonded to the surface. A bond here is a distance within about 0.4 Å of the sum of two covalent radii.", "scale": "The calculation gives only differences, so each functional is made to match one measured line of each element, which no shift depends on: Zr 3d5/2 at 178.8 eV from the Fermi level in zirconium (as given by the X-Ray Data Booklet), with HSE06 made to match r²SCAN on ZrCl4 gas instead; O 1s at 539.9 eV in H2O gas (as given by Ozaki et al., 2016); C 1s at 290.84 eV in CH4 gas (as given by Wang and Chong, 2025); Si 2p3/2 at 107.1 eV in SiH4 gas (our estimate from the 107.3 eV that Ozaki et al., 2016 give for Si 2p, which we take for the doublet's centre). ", "known_errors": "Our lab check was on OH, water and small molecules on oxides, half of them on TiO₂. r²SCAN missed 14 measured shifts between two lines of one element in one sample by 0.30 eV on average, or 11% of their mean size (HSE06 by 0.31 eV and PBEsol by 0.29 eV), and by 1.1 at most, and had the right sign in 14 of the 14 of 0.2 eV or more. It missed 4 distances between lines of unlike elements by 0.34 eV on average, or 0.16% (HSE06 by 0.26 eV and PBEsol by 0.53 eV), and by 0.5 at most. That met our own marks. It had no case like this one, with such a species on this sort of substrate, so these values' errors may be larger. A transition metal's own line in a compound is less sure: r²SCAN missed 6 measured shifts of Ti, Cr, Fe and Co between gases by 0.45 eV on average, or 18% (HSE06 by 0.30 eV). The scale of Zr is set in a metallic crystal, and carries over to other materials less well. On such scales r²SCAN's binding energies of gases were off from measurements by -0.1 to +0.1 eV for Sn, -1.2 to -0.3 eV for Ti, -1.1 to -0.3 eV for Cr, +0.3 to +0.4 eV for Fe and +0.2 to +0.9 eV for Co (at most 0.3%), and no other element was tested. A distance between such a line and another element's has that error too, and shifts between like compounds should be surer. On the molecules by which we chose the PAW files, r²SCAN's shifts differed on average from those of all-electron PySCF, whose whole core relaxes, by 0.05 eV for Zr (2%; 4 molecules; 0.05 eV in the final-state part alone), 0.03 eV for O (2%; 8 molecules; 0.05 eV in the final-state part alone), 0.05 eV for C (1%; 10 molecules; 0.03 eV in the final-state part alone) and 0.18 eV for Si (7%; 6 molecules; 0.11 eV in the final-state part alone). In tests on a few insulators and semiconductors, a line moved by 0.03 eV on average and 0.16 at most with the holes twice as far apart, at the same coverage (21 holes, in PBEsol); by 0.03 eV on average and 0.10 at most with a thicker slab (9 holes, in PBEsol); by 0.01 eV on average and 0.08 at most with a finer k-mesh (15 holes, in PBEsol); by 0.03 eV on average and 0.13 at most with a cutoff of 600 eV and exact projectors (9 holes, in r²SCAN). Between our thin slabs of one compound, the distance of the substrate's own lines from each other varies by up to about 0.4 eV (0.7 in SrTiO₃). No shift of a surface species from a free molecule was checked against measurements, and such a one also has the error of the face's vacuum level. The lines are for this coverage, and include the field of the species in the other cells. In three PBEsol tests outside metals, a quarter of the coverage moved a line by 0.14 to 0.37 eV, or 14 to 27% of the species' change to the vacuum level. A line also depends on its structure: bonds 0.02 Å shorter moved one molecule's Hf 4f by 0.22 eV.", "substrate": {"about": "Its own lines are of a hole on one atom near the clean slab's middle, which is only 4 Å under its outermost atoms, moved by their initial-state shifts to the mean of that element's atoms there.", "binding_energy_eV": {"Si 2p3/2": {"r²SCAN": 108.64, "HSE06": 108.69, "PBEsol": 108.4}, "O 1s": {"r²SCAN": 537.97, "HSE06": 537.95, "PBEsol": 537.94}}, "electronic_permittivity_in_the_slab's_middle_in_r²SCAN": 2.2, "change_of_the_vacuum_level_from_the_clean_face's_in_r²SCAN_eV": -0.28}, "lines": [{"line": "Zr 3d5/2", "atom": "Zr1", "which_is": "Zr in Zr(OEt)4, bonded to 4 O, and to 2 O of the surface", "atoms_like_it_with_itself": 1, "bond_lengths_ang": {"O": [1.91, 1.93, 2.01, 2.2], "surface O": [2.38, 2.45]}, "height_over_the_clean_face's_outermost_heavy_atom_ang": 1.6, "binding_energy_eV": {"r²SCAN": 187.09, "HSE06": 187.16, "PBEsol": 186.73}, "shifts": [{"from": "free Zr(OEt)4's Zr bonded to 4 O", "eV": {"r²SCAN": 0.37, "HSE06": 0.38, "PBEsol": 0.34}, "initial-state_part_in_r²SCAN_eV": 1.02, "final-state_part_in_r²SCAN_eV": -0.65}], "in_r²SCAN": {"bader_charge_without_and_with_the_hole_e": [2.62, 2.67], "species'_gain_of_bader_electrons_with_the_hole": 0.15, "correction_for_the_hole's_images_already_included_eV": 2.24}}, {"line": "O 1s", "atom": "O2", "which_is": "O in Zr(OEt)4, bonded to C and Zr", "atoms_like_it_with_itself": 4, "bond_lengths_ang": {"C": [1.42], "Zr": [2.01]}, "hydrogen_bonds": ["accepted from O, 1.68 Å from the H"], "height_over_the_clean_face's_outermost_heavy_atom_ang": 1.2, "binding_energy_eV": {"r²SCAN": 536.41, "HSE06": 536.38, "PBEsol": 536.52}, "shifts": [{"from": "the substrate's own line", "eV": {"r²SCAN": -1.56, "HSE06": -1.57, "PBEsol": -1.42}, "initial-state_part_in_r²SCAN_eV": -0.83, "final-state_part_in_r²SCAN_eV": -0.73}, {"from": "free Zr(OEt)4's O bonded to C and Zr", "eV": {"r²SCAN": -0.09, "HSE06": -0.11, "PBEsol": -0.09}, "initial-state_part_in_r²SCAN_eV": 0.6, "final-state_part_in_r²SCAN_eV": -0.69}], "in_r²SCAN": {"bader_charge_without_and_with_the_hole_e": [-1.23, -0.72], "species'_gain_of_bader_electrons_with_the_hole": 0.11, "range_of_the_like_atoms'_initial-state_shifts_from_this_one_eV": [-0.13, 0.14], "correction_for_the_hole's_images_already_included_eV": 2.19}}, {"line": "C 1s", "atom": "C3", "which_is": "C in Zr(OEt)4, bonded to 2 H, O and C", "atoms_like_it_with_itself": 4, "bond_lengths_ang": {"H": [1.1, 1.1], "O": [1.4], "C": [1.52]}, "height_over_the_clean_face's_outermost_heavy_atom_ang": 2.6, "binding_energy_eV": {"r²SCAN": 291.59, "HSE06": 291.61, "PBEsol": 291.57}, "shifts": [{"from": "free Zr(OEt)4's C bonded to 2 H, O and C", "eV": {"r²SCAN": -0.19, "HSE06": -0.22, "PBEsol": -0.21}, "initial-state_part_in_r²SCAN_eV": 0.38, "final-state_part_in_r²SCAN_eV": -0.57}], "in_r²SCAN": {"bader_charge_without_and_with_the_hole_e": [0.52, -0.52], "species'_gain_of_bader_electrons_with_the_hole": 0.07, "range_of_the_like_atoms'_initial-state_shifts_from_this_one_eV": [-0.06, 0.2], "correction_for_the_hole's_images_already_included_eV": 2.29}}, {"line": "C 1s", "atom": "C4", "which_is": "C in Zr(OEt)4, bonded to 3 H and C", "atoms_like_it_with_itself": 4, "bond_lengths_ang": {"H": [1.09, 1.09, 1.09], "C": [1.51]}, "height_over_the_clean_face's_outermost_heavy_atom_ang": 2.0, "binding_energy_eV": {"r²SCAN": 290.0, "HSE06": 290.0, "PBEsol": 289.98}, "shifts": [{"from": "free Zr(OEt)4's C bonded to 3 H and C", "eV": {"r²SCAN": -0.32, "HSE06": -0.35, "PBEsol": -0.35}, "initial-state_part_in_r²SCAN_eV": 0.32, "final-state_part_in_r²SCAN_eV": -0.64}], "in_r²SCAN": {"bader_charge_without_and_with_the_hole_e": [-0.04, -1.12], "species'_gain_of_bader_electrons_with_the_hole": 0.06, "range_of_the_like_atoms'_initial-state_shifts_from_this_one_eV": [-0.02, 0.25], "correction_for_the_hole's_images_already_included_eV": 2.24}}, {"line": "O 1s", "atom": "O5", "which_is": "surface O bonded to H and Si, and to Zr of the species", "atoms_like_it_with_itself": 1, "bond_lengths_ang": {"H": [1.03], "Si": [1.64], "species Zr": [2.45]}, "hydrogen_bonds": ["donated to O, 1.54 Å from the H"], "height_over_the_clean_face's_outermost_heavy_atom_ang": -0.2, "binding_energy_eV": {"r²SCAN": 537.99, "HSE06": 538.0, "PBEsol": 537.93}, "shifts": [{"from": "the substrate's own line", "eV": {"r²SCAN": 0.02, "HSE06": 0.05, "PBEsol": -0.01}, "initial-state_part_in_r²SCAN_eV": 0.19, "final-state_part_in_r²SCAN_eV": -0.17}], "in_r²SCAN": {"bader_charge_without_and_with_the_hole_e": [-1.5, -0.87], "correction_for_the_hole's_images_already_included_eV": 2.1}}, {"line": "O 1s", "atom": "O6", "which_is": "surface O bonded to H and Si, and to Zr of the species", "atoms_like_it_with_itself": 1, "bond_lengths_ang": {"H": [0.97], "Si": [1.66], "species Zr": [2.38]}, "height_over_the_clean_face's_outermost_heavy_atom_ang": 0.0, "binding_energy_eV": {"r²SCAN": 539.18, "HSE06": 539.2, "PBEsol": 539.07}, "shifts": [{"from": "the substrate's own line", "eV": {"r²SCAN": 1.21, "HSE06": 1.25, "PBEsol": 1.13}, "initial-state_part_in_r²SCAN_eV": 1.07, "final-state_part_in_r²SCAN_eV": 0.14}], "in_r²SCAN": {"bader_charge_without_and_with_the_hole_e": [-1.48, -0.93], "correction_for_the_hole's_images_already_included_eV": 2.1}}], "agreement_of_the_functionals": {"shifts_whose_sign_they_agree_on": 5, "shifts_whose_sign_they_disagree_on": 0, "other_shifts_within_0.1_eV_of_zero_in_one_or_more": 2, "their_mean_span": "0.06 eV, or 12% of the shifts' mean size"}, "clean_face's_top_atoms'_binding_energies_in_r²SCAN_eV": ["O bonded to H and Si, 0.3 Å deep: 538.52", "O bonded to 2 Si, 1.3 Å deep: 538.13", "O bonded to 2 Si, 1.9 Å deep: 538.04", "O bonded to 2 Si, 2.9 Å deep: 537.98"], "structure": {"about": "In Å, with z along the outward normal. The atoms with lines are numbered, and the rest of the species and the slab's nearest atoms follow.", "cell_ang": [[12.857, 0.0, 0.0], [-2.052, 12.692, 0.0], [0.0, 0.0, 23.0]], "atoms": ["Zr1 0.00 0.00 0.00", "O2 0.01 1.95 -0.49", "C3 -3.04 -0.42 1.00", "C4 2.13 2.85 0.33", "O5 -1.42 -0.71 -1.87", "O6 1.71 -0.11 -1.65", "C 0.91 3.05 -0.54", "H 2.77 3.74 0.27", "H 1.85 2.70 1.38", "H 2.71 1.99 0.00", "H 0.36 3.95 -0.22", "H 1.21 3.22 -1.58", "C -0.92 -4.23 0.08", "C -0.09 -3.05 0.52", "O 0.11 -2.13 -0.56", "H -0.44 -4.77 -0.74", "H -1.91 -3.91 -0.26", "H -1.06 -4.93 0.90", "H 0.90 -3.39 0.86", "H -0.57 -2.54 1.36", "C 3.54 -1.17 0.97", "C 2.57 -0.54 1.95", "O 1.36 -0.17 1.33", "H 3.09 -2.04 0.49", "H 3.83 -0.45 0.19", "H 4.45 -1.49 1.47", "H 3.01 0.36 2.40", "H 2.35 -1.24 2.77", "C -3.82 0.64 0.24", "O -1.66 -0.17 0.97", "H -3.63 1.62 0.67", "H -3.51 0.65 -0.80", "H -4.89 0.43 0.29", "H -3.37 -0.46 2.04", "H -3.24 -1.41 0.56", "H 2.18 -0.95 -1.54", "H -1.03 -1.55 -1.43", "Si -1.82 -1.06 -3.42", "H 1.16 -2.95 -1.51", "Si 1.99 0.65 -3.09", "H -1.38 2.65 -1.13", "H -4.40 2.80 -1.60", "O -1.01 -2.41 -3.74", "O 0.67 1.51 -3.41", "O 2.20 -0.49 -4.21", "O 1.92 -3.40 -1.98", "O -1.38 0.15 -4.39", "O -2.10 3.17 -1.58", "O 3.26 1.63 -2.95", "O -3.38 -1.39 -3.63", "O -0.54 4.91 -2.92", "O 1.98 5.00 -3.63", "O -2.19 -4.71 -2.98", "O -4.70 0.83 -3.56", "O -5.30 2.87 -1.96", "O 0.31 -4.62 -3.78", "H 2.92 8.84 -1.37", "O 3.71 5.98 -1.89", "Si -1.78 3.87 -2.99"]}, "run_times": ["the ground state of a slab in VASP, in PBEsol and then r²SCAN and then HSE06, with its answer to a field (145 atoms): 1,172 s on 16 vCPUs (Intel Xeon).", "a core hole of a slab in VASP, in PBEsol and then r²SCAN and then HSE06, 6 runs (145 atoms): 620 to 1,204 s each on 16 vCPUs (Intel Xeon)."]}